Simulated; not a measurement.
{"fragment": "Ni(CO)4", "formula": "NiC4O4", "face": "NiSi₂(111)", "about": "Part of a network of reactions for the thermal atomic layer deposition of NiSi2 on itself. The slab was cut from the crystal at rev-vdW-DF2's lattice (a = 5.437 Å), and is 10.9 Å thick, with its lowest 50% of atoms held and Si outermost. In rev-vdW-DF2 it had the lowest surface energy of 18 endings of 9 low-index faces that aren't polar, each in its smallest cell, at chemical potentials midway between those of the film's equilibria with its two neighbouring solids. In rev-vdW-DF2's tests of this slab with Cl, CO and an adatom, a finer k-mesh than the energies' moved an energy of adsorption by up to 0.02 eV (2.5%), a wider cell (where the site was the same) by 0.009 eV (1.1%), and more held layers by 0.01 eV (1.2%), where the percentages are of those energies' mean size.", "method": "Plane-wave PAW DFT. rev-vdW-DF2 made the structures and vibrations, from starts that learned potentials proposed, and r²SCAN+rVV10, optB88-vdW and RPBE are single points on those structures. optB88-vdW is close kin to rev-vdW-DF2, so their agreement shows little, and RPBE has no dispersion, so it binds large fragments too weakly. A star marks what is adsorbed. Each fragment is alone in its cell on a clean face, where a film that grows is crowded and rough. Energies are electronic, with no zero-point energy unless they say so. The slab is Ni36Si72, with its lowest 54 atoms held, in a cell of 1.15 nm² by 30 Å, with a dipole correction. Its k-mesh is 2×2 shifted for structures and 3×3 shifted for energies, which are extrapolated from a Gaussian smearing of 0.2 eV. Each energy had a search for lower electronic states. rev-vdW-DF2's also tested for a magnet, and the other methods have spin only where it found one. Free molecules and solids were relaxed in rev-vdW-DF2 too, in cells and meshes of their own, and each method has one cutoff for them and the slab. Atoms count as bonded within 1.22 times the sum of their covalent radii plus 0.1 Å, and hollows of different stacking aren't told apart. Wavenumbers are with the slab held still, so by the reduced mass the stretch of a bond to one of its atoms is too low, by up to about half where that atom is much the lighter.", "search": "The learned potential PET-MAD relaxed 112 starts, which were made by bringing the free molecule down onto the face, so a form that lies behind a barrier isn't among them. It then tried 96 changes to the lowest. Another learned potential relaxed 144 more starts. DFT relaxed 4 of the proposed structures. Its metal stayed off the slab. ", "known_errors": ["Against 9 binding energies of H, O and small molecules on Ru, Rh and Ir, derived from measurements, the mean absolute error was 0.33 eV (29% of the mean size) in rev-vdW-DF2, 0.49 (43%) in r²SCAN+rVV10, 0.33 (29%) in optB88-vdW and 0.29 (25%) in RPBE. In rev-vdW-DF2, all of them were too strong. RPBE's error is mostly that of NH₃ and two alkanes, which it binds too weakly or not at all. In rev-vdW-DF2, 7 differences between them of over 0.2 eV (0.61 on average) were 25% off, and 100% had the right sign. So rev-vdW-DF2 missed our pass mark (0.2 eV and 25%, with differences under 50% off and 85% right in sign). Trends between faces are barely tested. No measured case had a halogen, a precursor or a large ligand, or was on Mo or a compound.", "In all 26 whole reactions that were checked against tabulated enthalpies (of metal halides, carbonyls and RuO₄), all four methods put the way from the gaseous precursor to the film too far uphill, by a mean 1.6 to 1.9 eV a molecule (47% to 57% of the mean size). Their spread doesn't show this error, and how it's shared among the steps is unknown.", "A random 75 early fragments were searched again, about three times as hard and from another seed. In rev-vdW-DF2 that found a state over 0.1 eV lower (3% of a mean formation energy) in 6 of them, by at most 0.8 eV. The larger ones among them had had about 50 to 65 starts on PET-MAD, where later ones have 112."], "adsorption_energy_eV": {"reaction": "Ni(CO)4(g) → Ni(CO)4*", "rev-vdW-DF2": -0.37, "r²SCAN+rVV10": -0.43, "optB88-vdW": -0.5, "RPBE": 0.2, "range": "0.70 eV, 187% of their mean size (0.13 eV without RPBE)", "signs": "differ, but only by RPBE's"}, "formation_energy_eV": {"reaction": "Ni(solid) + 4 CH4(g) + 4 H2O(g) → Ni(CO)4* + 12 H2(g)", "rev-vdW-DF2": 7.79, "r²SCAN+rVV10": 8.89, "optB88-vdW": 7.27, "RPBE": 8.42, "range": "1.62 eV, 20% of their mean size (1.62 eV without RPBE)", "signs": "agree"}, "desorption": {"about": "Whole, by detailed balance with an ideal gas, assuming that every collision sticks with no barrier, on 15 sites a nm². It may react sooner. The adsorbate's atoms vibrate harmonically on a rigid slab, with imaginary modes and those under 50 cm⁻¹ raised to that, which understates the entropy of what is loosely bound.", "°C": [200, 300, 400], "rev-vdW-DF2_zero_point_change_on_adsorbing_eV": 0.02, "free_energy_of_adsorption_at_10_Pa_eV": {"rev-vdW-DF2": [0.84, 1.07, 1.31], "r²SCAN+rVV10": [0.78, 1.02, 1.25], "optB88-vdW": [0.71, 0.95, 1.18]}, "log10_rate_constant_per_s": {"rev-vdW-DF2": [12.7, 13.2, 13.5], "r²SCAN+rVV10": [12.1, 12.7, 13.1], "optB88-vdW": [11.4, 12.1, 12.6], "range": [1.3, 1.1, 0.9]}, "unbound_at_this_structure_or_too_weakly_bound_for_a_rate_in": ["RPBE"]}, "in_rev-vdW-DF2": {"bonded": "no bond to the slab", "bonds_to_the_slab_Å": "none, and the nearest contact is 3.61 Å", "own_bonds_Å": {"Ni1–C2": 1.81, "C2–O3": 1.15, "Ni1–C4": 1.81, "C4–O5": 1.15, "Ni1–C6": 1.81, "C6–O7": 1.15, "Ni1–C8": 1.81, "C8–O9": 1.15}, "bader_charge_e": -0.06, "bader_charges_e": {"Ni1": 0.58, "C2": 0.96, "O3": -1.13, "C4": 0.96, "O5": -1.13, "C6": 0.96, "O7": -1.13, "C8": 0.97, "O9": -1.11}, "work_function_eV": {"clean": 4.74, "with_it": 4.63}, "largest_move_of_a_slab_atom_Å": 0.01, "wavenumbers_cm-1": "18 19 26 33 35 38 68 69 79 80 85 281 282 282 399 453 453 453 467 468 469 477 479 2020 2021 2040 2095", "poses_and_their_eV_above_it_on_the_structures_mesh": [["no bond to the slab", 0.0], ["no bond to the slab", 0.02], ["Ni to 1 Ni and 2 Si; C to 1 Si (×2)", 0.42]], "structure_Å": "Ni1 0.00 0.00 3.95; C2 1.49 -0.86 3.38; O3 2.44 -1.42 3.05; C4 -1.49 -0.86 3.38; O5 -2.44 -1.42 3.05; C6 0.01 1.72 3.38; O7 0.01 2.82 3.05; C8 -0.01 0.01 5.76; O9 -0.01 0.01 6.91"}, "run_times": ["a search for a fragment's poses with the learned potential PET-MAD (117 atoms): 2,075 s on 16 vCPUs (Intel Xeon).", "relaxations with a learned potential, and not DFT (117 atoms): 28 s on one shared H100.", "rev-vdW-DF2 relaxation of a slab, 5 runs (108 to 117 atoms): 33 to 409 s each on 16 vCPUs (AMD EPYC).", "rev-vdW-DF2 single point on a slab, with a search for lower electronic states, 3 runs (108 to 117 atoms): 26 to 506 s each on 16 vCPUs (AMD EPYC).", "r²SCAN+rVV10 single point on a slab, with a search for lower electronic states, 2 runs (108 to 117 atoms): 154 to 276 s each on 16 vCPUs (AMD EPYC).", "optB88-vdW single point on a slab, with a search for lower electronic states, 2 runs (108 to 117 atoms): 47 to 78 s each on 16 vCPUs (AMD EPYC).", "RPBE single point on a slab, with a search for lower electronic states, 2 runs (108 to 117 atoms): 34 to 78 s each on 16 vCPUs (AMD EPYC).", "rev-vdW-DF2 force constants of an adsorbate by finite differences in the DFT code, 2 runs (117 atoms): 589 to 800 s each on 16 vCPUs (AMD EPYC)."]}